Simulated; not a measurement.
{"formula": "C12H16CaK2N12O16", "space_group": "C2/m", "property": "point defect", "of": {"defect": "Ba on K's site"}, "method": {"name": "r²SCAN+rVV10 supercell at one k-point, searched from several starting structures in PBEsol, corrected for its size, and set against HSE06's band edges", "program": "VASP 6.6.1, with our DFT code for the band edges and the permittivity, and pydefect 0.10.1 for the correction"}, "notes": ["Charges from +1 to −1 were calculated, in a supercell of 118 atoms whose images lie 10.5 Å apart. There, at one mean-value k-point, away from Γ, VASP relaxed ten defect structures with PBEsol, and then, with r²SCAN+rVV10, the best at each charge that the defect held. A relaxation stops, often at its first step in the second functional, once it is predicted to gain under 4 meV more in the first or 8 meV in the second, and that gain is counted. One that runs out of steps may have up to 50 meV left. The size correction (after Kumagai and Oba) uses a static permittivity of 4.0 to 9.0 by axis.", "The remaining notes are on the crystal's structure and ground state.", "The gap in r²SCAN+rVV10 is typically 20 to 30% too narrow, by our tests."], "caution": "Some of these results are doubtful; see the notes after them.", "values": {"host_band_gap_eV": 6.2, "stable_charges": [1, 0], "further_charges_may_be_stable": true, "transition_levels": [{"charges": "+1/0", "above_valence_band_eV": 4.73, "below_conduction_band_eV": 1.47, "kind": "electron localised at the defect"}], "formation_energy_with_fermi_level_at_valence_band_top_eV": {"+1": -2.85, "0": 1.88}, "formation_energy_with_fermi_level_in_mid_gap_eV": 0.25, "growth_for_these_energies": {"chemical_potentials_from_elements_at_0_K_eV": {"Ba": -5.73, "K": -2.7}, "in_equilibrium_with": ["elemental C", "solid CaCO₃ from the Materials Project", "solid C₃H₃O₃N₃ from the Materials Project", "solid NH₄CH₂O₂N from the Materials Project", "solid KC₃H₂O₃N₃·H₂O", "solid K₂C₃O₃N₃H", "solid BaCa(CO₃)₂ from the Materials Project"]}, "unpaired_electrons": {"+1": 0, "0": 1}, "capture_of_a_carrier": {"charge_before": 0, "captures": "hole", "zero_phonon_line_eV": 4.73, "relaxation_energy_eV": 1.62, "mean_phonon_energy_meV": 141, "huang_rhys_factor": 11.5, "classical_barrier_to_nonradiative_capture_eV": 1.49, "emission_peak_if_radiative_eV": 3.11, "emission_width_at_300_K_eV": 1.13}}, "structure": {"cell": {"a": 10.487, "b": 16.267, "c": 6.841, "beta": 97.97}, "sites": [["K", "4i", 0.3602, 0, 0.2213], ["Ca", "2a", 0, 0, 0], ["C", "4g", 0, 0.3208, 0], ["C", "4h", 0, 0.3141, 0.5], ["C", "8j", 0.1024, 0.1832, 0.5909], ["C", "8j", 0.1032, 0.1901, 0.0906], ["O", "4g", 0, 0.3962, 0], ["O", "4h", 0, 0.3894, 0.5], ["O", "4i", 0.1058, 0, 0.3318], ["O", "4i", 0.1923, 0, 0.8579], ["O", "8j", 0.1997, 0.1476, 0.676], ["O", "8j", 0.1999, 0.1538, 0.1748], ["N", "4g", 0, 0.1489, 0], ["N", "4h", 0, 0.1414, 0.5], ["N", "8j", 0.1009, 0.2681, 0.59], ["N", "8j", 0.1005, 0.2751, 0.0911], ["H", "8j", 0.0753, 0.0482, 0.398], ["H", "8j", 0.1787, 0.2986, 0.6681], ["H", "8j", 0.1776, 0.306, 0.1687], ["H", "8j", 0.2018, 0.0487, 0.7766]], "relaxed_in": "r²SCAN+rVV10", "starting_structure": "a measured one from the Crystallography Open Database"}, "ground_state": {"method": "r²SCAN+rVV10", "program": "our DFT code", "energy_above_hull_meV_per_atom": 6, "magnetic_order": "none"}, "notes_on_the_results": {"notes": ["Aligned by the mean electrostatic potential, HSE06's valence-band top lies 0.70 eV below r²SCAN+rVV10's, and its conduction-band bottom 0.47 eV above r²SCAN+rVV10's, whose gap is 5.03 eV with the supercell's settings. Unless it is said below, a deep level stays put while those edges move, so its depth changes by that edge's shift.", "At the level (+1/0) the electron is localised on and around one C (one with 2 N and 1 O neighbours). Its energy is taken from the orbital that it fills, in the distorted cell with that orbital empty, since r²SCAN would spread it out, and moves with the conduction-band bottom from r²SCAN to HSE06. It isn't known whether the defect can turn negative, since no starting structure put a second electron into the first one's distortion.", "At a charge of +1, it has 8 O at 2.75 to 2.90 Å and 4 H at 3.38 Å, where K had 8 O at 2.81 to 3.01 Å and 4 H at 3.35 to 3.40 Å. At a charge of 0 the defect has the localised electron. 40% of its orbital is on one C, with 20% on one O and 15% in all on two N nearby. The C's bond to O, of 1.25 Å, lengthens by 0.07 Å, and its 2 bonds to N, of 1.35 to 1.39 Å, lengthen by 0.06 Å. The C moves 0.27 Å out of the plane of those three.", "By these energies the crystal can't form from H₂, N₂ and O₂ at 1000 K and 1 bar (−0.71 eV for H, −1.03 eV for N and −1.10 eV for O), so, of the growths that its competing phases allow, the one that needs the least of those gases is taken, whether or not it is the best. These energies put the crystal 4 meV per atom above its competing phases of other formulas, which is within the functional's error, so it is taken as level with them, which narrows the chemical potentials' range or fixes them.", "At a charge of 0 the defect can capture a hole from the valence-band top, which frees 4.73 eV. The atoms then move, by 2.2 amu^½ Å in mass-weighted distance, and give 1.62 eV to phonons, so the emission peaks at 3.11 eV. Of that relaxation, 0.35 eV is the correction for the cell's size, mostly for the ions' polarisation beyond it. The motion and its forces are only those within the cell. By the forces that set off that motion, the phonons' mean energy is 141 meV, and so the Huang–Rhys factor is 12. That makes the band 1.12 eV wide at half its height in the cold, and 1.13 eV at 300 K. The two states' parabolas cross 1.5 eV up, which is the classical barrier to capture without light. Any error in HSE06's gap passes into these energies. Stiff modes rule the phonons' mean energy, so the Huang–Rhys factor is a lower bound. The hole is taken from its band's edge, though by this method it first traps itself in this crystal, by 0.64 eV, which would lower the zero-phonon line by as much. In our tests in GaN, this method's emission peaks were 0.15 to 0.9 eV too low.", "At a charge of −1 the extra electrons spread widely from each of the search's usual starting structures that settled in PBEsol, whose conduction band lies too low. So four distorted starting structures were relaxed again at a k-point where that band lies 0.12 eV higher. None gave a settled structure with those electrons localised in the gap. A DX centre isn't ruled out.", "By this method an electron also traps itself in the perfect crystal, by 0.90 eV, so no more than the rest of its depth binds it to the defect.", "With the Fermi level less than 2.85 eV above the valence-band top its energy is below zero, so it would form until it had pushed the Fermi level back.", "Only the nearest neighbours are listed, so longer bonds may be left out. HSE06 often makes so wide a gap too narrow, by a few tenths of an eV or, in the widest, by over 2 eV, so levels may lie further from one edge or both than is given, and one just inside the true gap may be missed. The edges' error also passes into the formation energies of charged states, and of those with a shallow or localised carrier."], "on_the_method": {"known_error": "Twenty donors' levels were 0.15 eV from measured ones on average, but the seven deeper than 0.1 eV were 0.4 off and the worst 1.4; formation energies were 0.5 eV off for Schottky and Frenkel pairs, nearly all in halides, and a like calculation of neutral oxygen vacancies was 0.8 eV off."}}, "run_times": {"this_property": ["Our DFT code, r²SCAN single point, 2 runs (59 atoms): 14 s (24 k-points) and 21 s (80 k-points) on 16 vCPUs (AMD EPYC).", "Our DFT code, r²SCAN single point with band energies, 3 runs (59 atoms): from 17 s (24 k-points, bands at 32 k-points) to 23 s (36 k-points, bands at 4 k-points) on 16 vCPUs, summing to 62 s.", "Our DFT code, HSE06 single point with band energies (59 atoms, 12 k-points, bands at 3 k-points): 5.1 min on 16 vCPUs (Intel Xeon).", "Our DFT code, r²SCAN DFPT Γ-point phonons, permittivity and Born charges with their ground state (59 atoms, 24 k-points, further k-points of its own for the field's response): 4.2 min on 16 vCPUs (Intel Xeon).", "pydefect, finite-size charge corrections, 18 runs: 2 to 6 s each on 4 vCPUs (AMD EPYC), summing to 52 s.", "Its runs, timed or not, include those on the perfect crystal, and any on an element, but not those behind its hull of competing phases."]}}